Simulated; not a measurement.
{"step": "SiHCl* → SiCl* + H*", "face": "Rh(111)", "about": "Part of a network of reactions for the thermal atomic layer deposition of Rh on itself. The slab was cut from the crystal at rev-vdW-DF2's lattice (a = 3.811 Å), and is 6.6 Å thick, with its lowest 50% of atoms held. In rev-vdW-DF2's tests of this slab with Cl, CO and an adatom, a finer k-mesh than the energies' moved an energy of adsorption by up to 0.01 eV (0.6%), a wider cell (where the site was the same) by 0.04 eV (2.1%), and more held layers by 0.06 eV (3.0%), where the percentages are of those energies' mean size. The clean slab has no moment in rev-vdW-DF2, but r²SCAN+rVV10 has a magnetic state that is 3 meV an atom lower, which isn't used.", "method": "Plane-wave PAW DFT in our DFT code. rev-vdW-DF2 made the structures and vibrations, from starts that learned potentials proposed, and r²SCAN+rVV10, optB88-vdW and RPBE are single points on those structures. optB88-vdW is close kin to rev-vdW-DF2, so their agreement shows little, and RPBE has no dispersion, so it binds large fragments too weakly. A star marks what is adsorbed. Each fragment is alone in its cell on a clean face, where a film that grows is crowded and rough. Energies are electronic, with no zero-point energy unless they say so. The slab is Rh64, with its lowest 32 atoms held, in a cell of 1.01 nm² by 22.5 Å, with a dipole correction. Its k-mesh is 2×2 shifted for structures and 3×3 shifted for energies, which are extrapolated from a Gaussian smearing of 0.2 eV. Each energy had a search for lower electronic states. rev-vdW-DF2's also tested for a magnet, and the other methods have spin only where it found one. Wavenumbers are with the slab held still, so by the reduced mass the stretch of a bond to one of its atoms is too low, by up to about half where that atom is much the lighter. Reactants and products are each at their lowest found, and apart, from runs that aren't among those timed here. Atoms count as bonded within 1.22 times the sum of their covalent radii plus 0.1 Å, and hollows of different stacking aren't told apart.", "search": "The learned potential PET-MAD began 18 scans and 40 guesses with the bonds half made, and refined the lowest, which it also tried at 24 other places. Another learned potential climbed from 32 copies of the lowest tops. DFT tried 2 of the lowest paths, and a lower one may exist. Moves between sites and conformers are taken to be faster than the step. One calculator jumped between all these structures, which is the likely cause of any warning on its trajectory's energy.", "known_errors": ["Against 15 barriers of small molecules on Ru, Rh, Ir and NiAl, derived from measurements (three are those of functionals that match molecular beams, one of them RPBE), the mean absolute error was 0.41 eV (46% of the mean size) in rev-vdW-DF2, 0.50 (55%) in r²SCAN+rVV10, 0.35 (39%) in optB88-vdW and 0.16 (18%) in RPBE. On average rev-vdW-DF2 put the 7 from the gas 0.56 eV (77%) too low, the 5 splittings on the surface 0.29 eV (31%) too low and the 3 recombinations 0.28 eV (22%) too high. In rev-vdW-DF2, 29 differences between them of over 0.2 eV (0.87 on average) were 58% off, and 86% had the right sign. So rev-vdW-DF2 missed our pass mark (0.2 eV and 25%, with differences under 50% off and 85% right in sign). RPBE met it. Trends between faces are barely tested. No measured case had a halogen, a precursor or a large ligand, or was on Mo or a silicide.", "A random 162 steps were searched again on PET-MAD alone, about three times as hard and from another seed. In rev-vdW-DF2 its top was over 0.1 eV lower (about 14% of a typical barrier) in 24, and that much higher in 11. Only 10 of the lower ones were converged saddles that lead to the products, and those were at most 0.5 eV lower.", "As a test of the program alone, VASP made r²SCAN+rVV10 single points on the same structures for 1099 steps of smaller fragments without spin. Its barriers differed from our DFT code's by a mean 0.004 eV (0.6% of their mean size), and by at most 0.03."], "outcome": "The top is a saddle that was converged on DFT's forces, with a negative curvature along its mode. DFT relaxations from its two sides gave the structures before and after it. Those could stop at 0.05 eV/Å, so either may be a shelf and no true minimum. The saddle's mode hardly changes the reacting Si–H distance, so it's mainly another motion, such as a turn, a slide or an approach to the slab.", "top_above_the_reactants_eV": {"rev-vdW-DF2": 0.21, "r²SCAN+rVV10": 0.24, "optB88-vdW": 0.19, "RPBE": 0.03, "range": "0.21 eV, 125% of their mean size (0.05 eV without RPBE)"}, "reaction_energy_eV": {"rev-vdW-DF2": -0.71, "r²SCAN+rVV10": -0.77, "optB88-vdW": -0.64, "RPBE": -0.83, "range": "0.19 eV, 26% of their mean size (0.13 eV without RPBE)", "signs": "agree"}, "rates": {"about": "By transition-state theory, at kT/h over the highest in free energy of the top and the two sides, with no tunnelling, diffusion or count of equivalent paths. Where two fragments meet, a constant is per site, and is to be multiplied by both coverages. The adsorbate's atoms vibrate harmonically on a rigid slab, with imaginary modes and those under 50 cm⁻¹ raised to that, which understates the entropy of what is loosely bound.", "°C": [200, 300, 400], "forward": {"rev-vdW-DF2_zero_point_change_to_the_top_eV": -0.02, "rev-vdW-DF2_prefactor_over_the_top_at_300_°C_per_s": "3.5e+12", "log10_rate_constant_per_s": {"rev-vdW-DF2": [10.5, 10.9, 11.1], "r²SCAN+rVV10": [10.1, 10.6, 10.9], "optB88-vdW": [10.7, 11.0, 11.3], "RPBE": [12.4, 12.4, 12.5], "range": [2.3, 1.8, 1.6], "range_without_RPBE": [0.6, 0.4, 0.4]}}, "backward": {"rev-vdW-DF2_zero_point_change_to_the_top_eV": 0.01, "rev-vdW-DF2_prefactor_over_the_top_at_300_°C_per_s": "4.4e+12", "log10_rate_constant_per_s": {"rev-vdW-DF2": [2.7, 4.4, 5.7], "r²SCAN+rVV10": [1.7, 3.6, 5.0], "optB88-vdW": [3.6, 5.2, 6.4], "RPBE": [3.3, 5.0, 6.1], "range": [1.9, 1.6, 1.4], "range_without_RPBE": [1.9, 1.6, 1.4]}}}, "in_rev-vdW-DF2": {"apart": {"SiHCl*": "Si to 3 Rh; Cl to 1 Rh", "H*": "H to 3 Rh", "SiCl*": "Si to 3 Rh"}, "along_the_path": {"before": {"eV_against_the_top_on_the_structures_mesh": -0.21, "parting_Si1–H2_Å": 1.5, "bonded": "Si to 3 Rh; Cl to 1 Rh"}, "top": {"eV_against_the_top_on_the_structures_mesh": 0.0, "parting_Si1–H2_Å": 1.52, "bonded": "Si to 3 Rh"}, "after": {"eV_against_the_top_on_the_structures_mesh": -0.89, "parting_Si1–H2_Å": 3.2, "bonded": "Si to 3 Rh; H to 3 Rh"}}, "at_the_top": {"bonds_to_the_slab_Å": {"Si1–Rh(s)": [2.32, 2.32, 2.68]}, "own_bonds_Å": {"Si1–H2": 1.52, "Si1–Cl3": 2.08}, "bader_charge_e": 0.54, "bader_charges_e": {"Si1": 1.84, "H2": -0.59, "Cl3": -0.71}, "work_function_eV": {"clean": 5.43, "with_it": 5.55}, "d_band_centre_of_the_bonded_atoms_when_clean_eV": -1.77, "largest_move_of_a_slab_atom_Å": 0.07, "wavenumbers_cm-1": "54i 49 103 202 255 473 508 611 1988", "structure_Å": "Si1 0.00 0.00 1.87; H2 -1.16 0.67 2.58; Cl3 1.19 -0.69 3.44; Rh(s) -0.34 -1.40 0.06; Rh(s) -1.70 0.98 0.05; Rh(s) 1.04 1.00 0.06"}}, "run_times": ["a search for a fragment's poses with the learned potential PET-MAD (67 atoms): 152 s on 16 vCPUs (Intel Xeon).", "a search for a step's saddles with the learned potential PET-MAD (67 atoms): 543 s on 16 vCPUs (Intel Xeon).", "rev-vdW-DF2 search for a saddle and its ends in our DFT code, with the learned potential PET-MAD choosing the steps (67 atoms): 397 s on 16 vCPUs (AMD EPYC).", "rev-vdW-DF2 relaxation of a slab in our DFT code (64 atoms): 27 s on 16 vCPUs (AMD EPYC).", "rev-vdW-DF2 single point on a slab in our DFT code, with a search for lower electronic states, 3 runs (64 to 67 atoms): 21 to 283 s each on 16 vCPUs (AMD EPYC).", "r²SCAN+rVV10 single point on a slab in our DFT code, with a search for lower electronic states, 2 runs (64 to 67 atoms): 103 to 123 s each on 16 vCPUs (AMD EPYC).", "optB88-vdW single point on a slab in our DFT code, with a search for lower electronic states, 2 runs (64 to 67 atoms): 36 to 43 s each on 16 vCPUs (AMD EPYC).", "RPBE single point on a slab in our DFT code, with a search for lower electronic states, 2 runs (64 to 67 atoms): 26 to 93 s each on 16 vCPUs (AMD EPYC, Intel Xeon).", "searches for saddles and their ends with a learned potential, and not DFT (67 atoms): 8 s on one shared H100.", "rev-vdW-DF2 force constants of an adsorbate by finite differences in our DFT code (67 atoms): 249 s on 16 vCPUs (AMD EPYC)."]}